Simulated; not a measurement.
{"formula": "Pb2NbO2(SeO3)2Cl", "space_group": "P2_1", "property": "relaxed structure and ground state", "method": {"name": "r²SCAN0", "program": "dft", "in_general": "The crystal is relaxed with density functional theory in a plane-wave PAW code, using r²SCAN0, a hybrid of r²SCAN with a quarter of exact exchange, with spin. DFT starts from a learned potential's guess (PET-MAD or PET-OMat) where that lies near the starting structure, and from the starting structure too where the guess goes far. A few collinear magnetic orders are tried wherever a moment survives, and the relaxation keeps the starting symmetry unless such an order lowers it. All this is at 0 K, for perfectly ordered crystals, without zero-point energy, spin–orbit coupling, a Hubbard U or long-range dispersion forces. Here r²SCAN relaxes each crystal first and searches its magnetic orders. r²SCAN0 then relaxes it again on a coarser k-mesh, and its energy is corrected to the usual mesh by the change that r²SCAN shows between the two. In HSE06, where we tested it, that leaves an error of about 2 meV per atom in an insulator, and up to 20 in a metal. Where both functionals give a crystal no moments and a gap of over 0.15 eV, and r²SCAN shows that the coarser mesh displaces its structure, that is corrected in the same way.", "caveats": ["Here k is in the reciprocal axes of the conventional cell. r²SCAN0 is meant for wide gaps. In our tests, those that it put under 5 eV were 0.8 eV too wide on average.", "Spin–orbit coupling, which is left out, may narrow this gap. In our tests on 186 insulators with lead, pooled over methods from PBE and r²SCAN to hybrids and G₀W₀, it took 0.3 eV off the gap in the median, and up to 1.4."]}, "structure": {"cell": {"a": 8.665, "b": 5.403, "c": 10.762, "beta": 112.56}, "sites": [["Pb", "2a", 0.1845, 0, 0.2012], ["Pb", "2a", 0.3146, 0.4462, 0.5211], ["Nb", "2a", 0.3423, 0.4361, 0.929], ["Se", "2a", 0.1123, 0.9386, 0.7916], ["Se", "2a", 0.4825, 0.4392, 0.2709], ["Cl", "2a", 0.1443, 0.9247, 0.4504], ["O", "2a", 0.0919, 0.3932, 0.2633], ["O", "2a", 0.1301, 0.2044, 0.8809], ["O", "2a", 0.1753, 0.7234, 0.9177], ["O", "2a", 0.3198, 0.3799, 0.1264], ["O", "2a", 0.3294, 0.489, 0.7644], ["O", "2a", 0.4221, 0.687, 0.3348], ["O", "2a", 0.4385, 0.2134, 0.3639], ["O", "2a", 0.4719, 0.1349, 0.9667]], "relaxed_in": "r²SCAN0", "starting_structure": "a measured one from the Crystallography Open Database", "before_relaxation": {"space_group": "P2_1", "cell": {"a": 8.511, "b": 5.415, "c": 10.73, "beta": 111.75}, "sites": [["Pb", "2a", 0.1832, 0, 0.1984], ["Pb", "2a", 0.3039, 0.458, 0.5168], ["Nb", "2a", 0.341, 0.4547, 0.9334], ["Se", "2a", 0.1165, 0.9561, 0.7982], ["Se", "2a", 0.4852, 0.449, 0.2735], ["Cl", "2a", 0.1339, 0.9346, 0.4528], ["O", "2a", 0.0914, 0.4043, 0.267], ["O", "2a", 0.1236, 0.2253, 0.8846], ["O", "2a", 0.174, 0.7423, 0.9293], ["O", "2a", 0.3194, 0.3875, 0.1291], ["O", "2a", 0.3281, 0.5164, 0.7678], ["O", "2a", 0.4209, 0.701, 0.3358], ["O", "2a", 0.44, 0.2256, 0.3682], ["O", "2a", 0.4679, 0.1475, 0.9633]]}}, "values": {"volume_Å3_per_atom": 16.62, "density_g_per_cm3": 5.92, "formation_energy_eV_per_atom": -1.555, "band_gap_eV": 4.65, "least_direct_gap_eV": 4.84, "magnetic_order": "none"}, "measured": ["Measured at an unlisted temperature: a = 8.511 Å, b = 5.415 Å, c = 10.730 Å and β = 111.75° (Cao et al., Chemical Communications, 2013; COD 7109946). The relaxed volume is 1.3% larger. In the measured cell, the relaxed fractional coordinates put every atom within 0.14 Å of its measured place."], "notes_on_the_results": {"notes": ["Relaxed Pb₂NbO₂(SeO₃)₂Cl: space group P2_1, 28 atoms in the primitive cell, 16.62 Å³ per atom, 5.92 g/cm³", "Neighbours: Pb1 has 5 O (4 at 2.45 to 2.64 and 1 at 2.99 Å) and 1 Cl at 2.86 Å [1 more O at 3.12 Å]. Pb2 has 6 O at 2.48 to 2.83 Å and 2 Cl at 2.93 and 3.14 Å. Nb has 6 O at 1.75 to 2.23 Å [NbO₆ octahedron, uneven bonds, angles 77 to 102°]. Se1 and Se2 have 3 O at 1.65 to 1.71 Å [SeO₃ trigonal pyramid]. Cl has 3 Pb (1 at 2.86, 1 at 2.93 and 1 at 3.14 Å). O1 has 1 Se at 1.65 Å and 2 Pb at 2.45 and 2.72 Å. O2 has 1 Se at 1.70 Å, 1 Nb at 2.12 Å (Se–O–Nb 121°) and 1 Pb at 2.99 Å. O3 has 1 Se at 1.71 Å and 1 Nb at 2.09 Å (Se–O–Nb 124°). O4 has 1 Se at 1.68 Å, 1 Nb at 2.23 Å (Se–O–Nb 120°) and 1 Pb at 2.64 Å. O5 has 1 Nb at 1.75 Å and 1 Pb at 2.58 Å (Nb–O–Pb 165°). O6 and O7 have 1 Se at 1.68 to 1.71 Å and 3 Pb at 2.48 to 2.83 Å. O8 has 2 Nb at 1.90 and 1.93 Å (153° apart). The shortest Pb–Se distance is 3.37 Å, Nb–Nb 3.73 Å and Pb–Pb 3.99 Å.", "Formation energy: −1.555 eV per atom, from fcc Pb (space group Fm-3m), bcc Nb (space group Im-3m), trigonal Se (space group P3_121), Cl₂ molecules and O₂ molecules.", "Magnetism: no moments.", "r²SCAN had relaxed the crystal to 16.77 Å³ per atom.", "Band gap (r²SCAN0): 4.65 eV, indirect, from a point near k = (0, 0.39, 0.5) to Γ. The least direct gap is 4.84 eV, at the zone-boundary point k = (0, 0, 0.5). Spin–orbit coupling, which is left out, may narrow this gap. In our tests on 186 insulators with lead, pooled over methods from PBE and r²SCAN to hybrids and G₀W₀, it took 0.3 eV off the gap in the median, and up to 1.4. On this structure r²SCAN's gap is 2.82 eV, and its least direct gap is 2.94 eV. Here k is in the reciprocal axes of the conventional cell. r²SCAN0 is meant for wide gaps. In our tests, those that it put under 5 eV were 0.8 eV too wide on average."]}, "run_times": {"this_calculation": ["The learned potential PET-MAD, first guess at the structure, which DFT may not use (28 atoms): 14 s on 4 vCPUs (AMD EPYC).", "r²SCAN single point, 2 runs (28 atoms): 30 s (24 k-points, spin-polarised) and 37 s (96 k-points) on 16 vCPUs (Intel Xeon).", "r²SCAN single point (28 atoms, 12 k-points): 10 s on 4 vCPUs (AMD EPYC).", "r²SCAN relaxation, 3 runs (28 atoms): from 16 s (24 k-points, 6 steps) to 38 s (96 k-points, 2 steps) on 16 vCPUs, summing to 91 s.", "r²SCAN0 relaxation (28 atoms, 12 k-points, 10 steps): 1.8 min on 16 vCPUs (AMD EPYC).", "r²SCAN single point with band energies, 2 runs (28 atoms, 24 k-points): 17 s (bands at 20 k-points) and 63 s (bands at 58 k-points) on 16 vCPUs (Intel Xeon).", "r²SCAN0 single point with band energies (28 atoms, 30 k-points, bands at 2 k-points): 87 s on 32 vCPUs (AMD EPYC).", "Together these used 2.3 vCPU-hours."]}}